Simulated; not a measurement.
{"formula": "MgSb4Te7", "space_group": "P-3m1", "property": "large polarons", "method": {"name": "r²SCAN+rVV10, by Fröhlich's model and Feynman's solution of it, from the band masses, the Born charges and the vibrations at Γ, with the response to a field in r²SCAN", "program": "dft", "known_error": "In our tests on six simple semiconductors and halides, the electrons' coupling lay within 20% of the value that follows from measurements in five (listed by Devreese, arXiv:cond-mat/0004497) and was half of it in CuCl (whose measured phonon we took from memory), and holes, edges of d or f bands and compounds of Pb, Bi or Po weren't tested."}, "notes": ["Spin–orbit coupling is left out. Where an edge is made of the levels of Sb or Te, other than s levels, it can change that carrier's mass severalfold, and the other values change with the mass.", "Masses are in electron masses, at the polar phonons' energy from each band edge, and α is the Fröhlich coupling. The model leaves out short-range forces, which can trap a carrier whatever its α.", "The remaining notes are on the crystal's structure and ground state.", "Without spin–orbit coupling, a narrow gap in r²SCAN+rVV10 of a compound of Sb, Te, Hg or Tl can be too wide as well as too narrow.", "With spin–orbit coupling a gap in r²SCAN+rVV10 is usually too narrow, so it needn't be nearer the real one than the gap without."], "caution": "Some of these results are doubtful; see the notes after them.", "values": {"electron_frohlich_coupling": 0.334, "electron_polaron_binding_meV": 5.6, "electron_polaron_mass_m_e": 0.19, "hole_frohlich_coupling": 0.298, "hole_polaron_binding_meV": 5.0, "hole_polaron_mass_m_e": 0.16, "mean_longitudinal_polar_phonon_meV": 17}, "structure": {"cell": {"a": 4.283, "c": 24.042}, "sites": [["Mg", "1a", 0, 0, 0], ["Sb", "2d", "1/3", "2/3", 0.1529], ["Sb", "2d", "1/3", "2/3", 0.4178], ["Te", "1b", 0, 0, 0.5], ["Te", "2c", 0, 0, 0.2222], ["Te", "2d", "1/3", "2/3", 0.6527], ["Te", "2d", "1/3", "2/3", 0.9318]], "relaxed_in": "r²SCAN+rVV10", "starting_structure": "a calculated one, made by putting other elements into a structure from the Materials Project or the Crystallography Open Database and relaxing it with the learned potential PET-OMat"}, "ground_state": {"method": "r²SCAN+rVV10", "program": "dft", "energy_above_hull_meV_per_atom": null, "magnetic_order": "none"}, "notes_on_the_results": {"notes": ["ε∞ is 27.18 and ε₀ is 104, and 1/ε∞ − 1/ε₀, as a mean over directions, is 0.0261. The longitudinal polar modes that screen most lie between 12 and 24 meV.", "Electrons, at Γ: the conductivity mass is 0.18, and α uses ⟨√m⟩² = 0.19. Summed over the polar modes, α is 0.33, and with a mean phonon of 17 meV the length √(ħ/2mω) is 34.6 Å. The polaron is bound by 5.6 meV, and its mass is 0.19. With the band's anisotropy, the coupling adds to the polaron's mass, to first order, as α = 0.41 would in a round band. Another valley at M, 0.09 eV further from the gap, is left out.", "Holes, at Γ: the conductivity mass is 0.16, and α uses ⟨√m⟩² = 0.15. Summed over the polar modes, α is 0.30, and with a mean phonon of 17 meV the length √(ħ/2mω) is 38.8 Å. The polaron is bound by 5.0 meV, and its mass is 0.16.", "Each band within 0.12 eV of an edge is calculated out to 0.4 Å⁻¹ from it, and interpolated smoothly between the calculated directions. The conductivity mass is from the carriers' mean squared speed in those bands, by Boltzmann's weights. Their kT is set to two fifths of the phonons' energy, so that a parabolic band's current would be carried at that energy.", "For the coupling and the range of masses, a band is taken as a parabola in each direction, which understates α and the polaron's mass where it flattens further out. Where it doesn't reach the phonons' energy, the parabola is fitted where it comes nearest to that, and is rough. In the coupling, a split-off band counts by its Boltzmann factor at 300 K, or is left out if it's over 0.04 eV away and flat in some direction. A polaron's mass is the conductivity mass times the factor that Feynman's whole solution gives for the ellipsoid that best fits its band.", "The lowest vibration at Γ, at 16 cm⁻¹, is too near zero to tell whether the crystal would distort.", "With so narrow a calculated gap, ε∞ and a light band's mass can be far off, and the polarons' values with them.", "Spin–orbit coupling closes the gap in r²SCAN+rVV10, so these values, which leave it out, may be far off."]}, "run_times": {"this_property": ["r²SCAN+rVV10 finite-difference Γ-point phonons with their ground state, 2 runs (12 atoms): 8 s (144 k-points) and 17 s (450 k-points) on one H100 GPU.", "r²SCAN DFPT permittivity and Born charges with their ground state (12 atoms, 144 k-points, further k-points of its own for the field's response): 5.0 min on 4 vCPUs (Intel Xeon 6975P-C).", "r²SCAN+rVV10 single point with band energies, 4 runs (12 atoms, 144 k-points): from 7 s (bands at 12 k-points) to 12 s (bands at 56 k-points) on 16 vCPUs (AMD EPYC), summing to 36 s.", "r²SCAN+rVV10 single point with band energies (12 atoms, 144 k-points, bands at 169 k-points): 19 min on 4 vCPUs (Intel Xeon).", "Together these used 1.8 vCPU-hours and 25 s of an H100."]}}